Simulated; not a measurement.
{"formula": "YMgPtZn", "space_group": "F-43m", "property": "orbital make-up of the electronic states", "method": {"name": "r²SCAN, with Löwdin's projections of the states", "program": "our DFT code", "known_error": "In our tests on 61 crystals, our DFT code and VASP agreed within 0.05 eV on a centre and 1 point on a share nine times in ten, but another choice of orbitals often changes a share by 10 to 60% of itself, and typically moves a centre by 0.1 eV, or by 0.3 for an early metal's d and 0.7 for a metal's p."}, "notes": ["Our DFT code projects the states on free atoms' orbitals, made orthogonal by Löwdin's method, and our own script averages over energy, so counts and shares are approximate.", "A shell's centre is the mean energy of the middle 80% of its filled states, over all its element's atoms, and its marks are the means around their 10% and 90% points. Its count includes its share of the bonds, so a formally empty shell has one too.", "In our tests against measurement (in arXiv:1505.05245 and arXiv:2007.11150), r²SCAN put the d states of Zn and Cd 1.6 to 3.2 eV too high.", "Energies are from the Fermi level, and states are counted down to −12 eV, or −17 for Y 4d and Zn 3d. A shell may have gaps between its marks, so its centre is a mean and needn't be a level. Weight in a distant band can pull a mark far out, and the centre too.", "Densities of states are of both spins, and are converged to about 5%, except beside narrow peaks and in dips. Those at the Fermi level are averaged over about 0.1 eV, so beside a steep edge they take in its tail.", "The rest of the states lies in shells that aren't named, such as most elements' outer s, or in no orbital, as between the atoms. Most metals' empty p shells aren't projected on, so their neighbours' counts and shares take in part of that weight.", "The d shell of Y is wide enough to take in part of the neighbours' states, so its weight in the filled states and at the Fermi level can be too high.", "These states are calculated without spin–orbit coupling, which would split Pt 5d."], "structure": {"cell": {"a": 6.732}, "sites": [["Y", "4a", 0, 0, 0], ["Mg", "4b", 0.5, 0.5, 0.5], ["Pt", "4c", 0.25, 0.25, 0.25], ["Zn", "4d", 0.75, 0.75, 0.75]], "relaxed_in": "r²SCAN", "starting_structure": "a calculated one from the Alexandria database"}, "values": {"filled_shells": {"Y 4d": {"electrons_per_atom": 2.7, "centre_eV": -2.36, "lower_mark_eV": -5.0, "upper_mark_eV": -0.3}, "Pt 5d": {"electrons_per_atom": 9.2, "centre_eV": -3.19, "lower_mark_eV": -4.1, "upper_mark_eV": -2.2}, "Zn 3d": {"electrons_per_atom": 10.0, "centre_eV": -7.48, "lower_mark_eV": -7.5, "upper_mark_eV": -7.4}}, "states_at_the_fermi_level_per_eV_per_atom": 0.5, "mean_states_per_eV_per_atom_in_ranges_from_the_fermi_level": {"−1.5 to 0 eV": 0.47, "−0.3 to 0 eV": 0.52, "0 to 0.3 eV": 0.5, "0 to 1.5 eV": 0.34}, "shares_at_the_fermi_level_percent": {"Y 4d": 49, "Pt 5d": 11, "Zn 3d": 1, "the rest": 39}, "states_at_the_fermi_level_per_eV_per_atom_of_its_element": {"Y 4d": 0.98, "Pt 5d": 0.21, "Zn 3d": 0.011}}, "ground_state": {"method": "r²SCAN", "program": "our DFT code", "energy_above_hull_meV_per_atom": 103, "magnetic_order": "none"}, "notes_on_the_results": {"notes": ["Within 1.5 eV of the Fermi level the density of states, per eV and atom and averaged over about 0.1 eV, is highest (0.68) at −0.50 eV. It stays above half of that from −1.23 to +0.62 eV. Within 1.5 eV of the Fermi level it is lowest (0.18) at +0.90 eV."]}, "run_times": {"this_property": ["Our DFT code, r²SCAN single point with density of states (4 atoms, 9×9×9 k-mesh, 17×17×17 k-mesh for the density of states): 18 s on 4 vCPUs (AMD EPYC)."]}}